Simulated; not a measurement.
{"series": "Protons in whole cells of amorphous In–Ga–Zn oxides in which Zn is 1/3 of the cations", "what_changes": "how much of the rest is Ga, in place of In, and the rate of cooling where the members' names differ in it", "about": "These values are gathered from the members' own records, and the series may have further members that aren't given here. A pair of members is compared in the methods that have both. The methods disagree on it if two put it in opposite orders, each by more than any stated margin, and it's otherwise too close to tell if one is within that margin. Signs are counted likewise. A percentage is null where the mean size is within the margin. Agreement between methods doesn't show that they're right.", "quantities": [{"quantity": "the mean over cells of the level (+1/−1) between a cell's lowest forms, with H⁻ alone at −1, from the conduction edge, in eV", "methods_and_checks": ["Plane-wave PAW DFT, in periodic amorphous cells of about 72 metal atoms that a learned potential quenched and r²SCAN relaxed. r²SCAN found the structures, and the hybrids are single points there. DD-PBE0 has 1/ε∞ of exact exchange, and HISS is a double range-separated hybrid. \"HSE06, relaxed\" is no single point, but has each structure converged again in HSE06. The hybrids ran only at each cell's weightiest sites and saddles, of which there are mostly 10 to 25. The film wasn't annealed about the proton. At −1, H may be H⁻ on metal, or a hydroxyl beside two electrons that metals trap, which in In–Ga–Zn oxides is usually the lower. The methods share their cells, so they can agree on a difference that is only the cells' scatter, and the margin is only about one standard error of a difference. A formation energy has the Fermi level at the same method's conduction edge, with the atoms at rest, counts O from ½O₂ and H from ½H₂, and has Kumagai and Oba's correction for a charge's images, as the mean over the cell's converged structures at that charge. The level is the Fermi level at which the lowest forms that were found at the two charges tie, wherever they lie in the cell. It's counted from that edge, so one in the gap is negative. We found no measured thermodynamic level or formation energy of this defect in an amorphous film, so those and their trends with composition are unchecked. r²SCAN and HSE06 make H a shallow donor in crystalline ZnO, In₂O₃ and β-Ga₂O₃, as H or muonium is observed to be, while DD-PBE0 and HISS put its (+1/−1) level 0.3 eV under β-Ga₂O₃'s conduction edge. In dense amorphous InGaZnO₄ each method makes the lowest H⁺ stabler than the lowest H⁻ up to the conduction edge, in all eight cells, and in HSE06 no neutral atom was stable at any of 58 sites, as measured carriers and muons imply. A hydroxyl beside two trapped electrons, which was searched after that check, is stabler than the cell's lowest H⁺ at the edge in one of them in DD-PBE0 and HISS, and in none in r²SCAN or HSE06. With no bar set, H⁻'s filled level there (at the 50 or so sites where it stood out from the valence band) was on average 27% shallower in HSE06 than a measured state that grows with H but may be OH's, and 3 to 6% deeper in HISS and DD-PBE0. Five of hydrogen's harmonic wavenumbers in crystalline ZnO and In₂O₃ were 5.3% from measured ones in r²SCAN (root mean square, with the stretches' anharmonicity taken out), which just misses our bar of 5%. HSE06's gap of amorphous InGaZnO₄ is 21% under measured ones, and DD-PBE0's and HISS's are 8 to 9% over."], "members": [{"member": "In:Ga:Zn = 2:0:1, cooled at 30 K/ps", "note": "7 cells have it, and the standard error is about 0.04.", "r²SCAN": 1.36, "HSE06": 1.25, "DD-PBE0": 0.96, "HISS": 0.9, "HSE06, relaxed": 1.21}, {"member": "In:Ga:Zn = 5:1:3, cooled at 10 K/ps", "note": "6 cells have it, and the standard error is about 0.07.", "r²SCAN": 1.29, "HSE06": 1.18, "DD-PBE0": 0.86, "HISS": 0.83, "HSE06, relaxed": 1.14}, {"member": "In:Ga:Zn = 3:1:2, cooled at 10 K/ps", "note": "7 cells have it, and the standard error is about 0.03.", "r²SCAN": 1.21, "HSE06": 1.05, "DD-PBE0": 0.7, "HISS": 0.66, "HSE06, relaxed": 1.01}, {"member": "In:Ga:Zn = 4:2:3, cooled at 10 K/ps", "note": "6 cells have it, and the standard error is about 0.08.", "r²SCAN": 1.11, "HSE06": 0.96, "DD-PBE0": 0.6, "HISS": 0.6, "HSE06, relaxed": 0.92}, {"member": "In:Ga:Zn = 1:1:1, cooled at 10 K/ps", "note": "8 cells have it, and the standard error is about 0.03.", "r²SCAN": 1.0, "HSE06": 0.84, "DD-PBE0": 0.44, "HISS": 0.48, "HSE06, relaxed": 0.81}, {"member": "In:Ga:Zn = 1:3:2, cooled at 10 K/ps", "note": "8 cells have it, and the standard error is about 0.05.", "r²SCAN": 0.79, "HSE06": 0.59, "DD-PBE0": 0.11, "HISS": 0.21, "HSE06, relaxed": 0.56}, {"member": "In:Ga:Zn = 0:2:1, cooled at 10 K/ps", "note": "8 cells have it, and the standard error is about 0.07.", "r²SCAN": 0.4, "HSE06": 0.19, "DD-PBE0": -0.36, "HISS": -0.15, "HSE06, relaxed": 0.16}], "agreement": {"margin": 0.11, "all methods": {"on_each_member's_sign": {"agree": 5, "disagree": 1, "too_close_to_tell": 1}, "on_each_pair's_order": {"agree": 17, "disagree": 0, "too_close_to_tell": 4}}, "HSE06 against r²SCAN": {"on_each_member's_sign": {"agree": 7, "disagree": 0}, "on_each_pair's_order": {"agree": 17, "disagree": 0, "too_close_to_tell": 4}, "mean_difference": -0.157, "mean_absolute_difference_as_percent_of_the_mean_size": 15.4, "mean_absolute_difference_in_changes_between_members_as_percent_of_their_mean_size": 12.0}, "DD-PBE0 against r²SCAN": {"on_each_member's_sign": {"agree": 5, "disagree": 1, "too_close_to_tell": 1}, "on_each_pair's_order": {"agree": 17, "disagree": 0, "too_close_to_tell": 4}, "mean_difference": -0.55, "mean_absolute_difference_as_percent_of_the_mean_size": 53.8, "mean_absolute_difference_in_changes_between_members_as_percent_of_their_mean_size": 39.9}, "HISS against r²SCAN": {"on_each_member's_sign": {"agree": 6, "disagree": 1}, "on_each_pair's_order": {"agree": 17, "disagree": 0, "too_close_to_tell": 4}, "mean_difference": -0.519, "mean_absolute_difference_as_percent_of_the_mean_size": 50.7, "mean_absolute_difference_in_changes_between_members_as_percent_of_their_mean_size": 14.2}, "HSE06, relaxed against r²SCAN": {"on_each_member's_sign": {"agree": 7, "disagree": 0}, "on_each_pair's_order": {"agree": 17, "disagree": 0, "too_close_to_tell": 4}, "mean_difference": -0.193, "mean_absolute_difference_as_percent_of_the_mean_size": 18.9, "mean_absolute_difference_in_changes_between_members_as_percent_of_their_mean_size": 10.8}}}, {"quantity": "the mean over cells of the level (+1/−1) between a cell's lowest forms, with the lower of H⁻ and a hydroxyl beside two trapped electrons, from the conduction edge, in eV", "methods_and_checks": ["Plane-wave PAW DFT, in periodic amorphous cells of about 72 metal atoms that a learned potential quenched and r²SCAN relaxed. r²SCAN found the structures, and the hybrids are single points there. DD-PBE0 has 1/ε∞ of exact exchange, and HISS is a double range-separated hybrid. \"HSE06, relaxed\" is no single point, but has each structure converged again in HSE06. The hybrids ran only at each cell's weightiest sites and saddles, of which there are mostly 10 to 25. The film wasn't annealed about the proton. At −1, H may be H⁻ on metal, or a hydroxyl beside two electrons that metals trap, which in In–Ga–Zn oxides is usually the lower. The methods share their cells, so they can agree on a difference that is only the cells' scatter, and the margin is only about one standard error of a difference. A formation energy has the Fermi level at the same method's conduction edge, with the atoms at rest, counts O from ½O₂ and H from ½H₂, and has Kumagai and Oba's correction for a charge's images, as the mean over the cell's converged structures at that charge. The level is the Fermi level at which the lowest forms that were found at the two charges tie, wherever they lie in the cell. It's counted from that edge, so one in the gap is negative. At −1, H was also searched throughout the cell as a hydroxyl beside two electrons that metals trap, mostly by drawing two metals together as the O between them made way. That search was at (¼, ¼, ¼), and passed over any form whose undoing left the glass itself lower. Each such form has its own correction for images. It had no hops, so how fast it arises is unknown. We found no measured thermodynamic level or formation energy of this defect in an amorphous film, so those and their trends with composition are unchecked. r²SCAN and HSE06 make H a shallow donor in crystalline ZnO, In₂O₃ and β-Ga₂O₃, as H or muonium is observed to be, while DD-PBE0 and HISS put its (+1/−1) level 0.3 eV under β-Ga₂O₃'s conduction edge. In dense amorphous InGaZnO₄ each method makes the lowest H⁺ stabler than the lowest H⁻ up to the conduction edge, in all eight cells, and in HSE06 no neutral atom was stable at any of 58 sites, as measured carriers and muons imply. A hydroxyl beside two trapped electrons, which was searched after that check, is stabler than the cell's lowest H⁺ at the edge in one of them in DD-PBE0 and HISS, and in none in r²SCAN or HSE06. With no bar set, H⁻'s filled level there (at the 50 or so sites where it stood out from the valence band) was on average 27% shallower in HSE06 than a measured state that grows with H but may be OH's, and 3 to 6% deeper in HISS and DD-PBE0. Five of hydrogen's harmonic wavenumbers in crystalline ZnO and In₂O₃ were 5.3% from measured ones in r²SCAN (root mean square, with the stretches' anharmonicity taken out), which just misses our bar of 5%. HSE06's gap of amorphous InGaZnO₄ is 21% under measured ones, and DD-PBE0's and HISS's are 8 to 9% over."], "members": [{"member": "In:Ga:Zn = 2:0:1, cooled at 30 K/ps", "note": "7 cells have it, and the standard error is about 0.05. In 5 of those cells it rests on a trap that is shallow in r²SCAN, and half or more of such forms ionised in a larger cell.", "r²SCAN": 1.04, "HSE06": 0.86, "DD-PBE0": 0.58, "HISS": 0.56, "HSE06, relaxed": 0.82}, {"member": "In:Ga:Zn = 5:1:3, cooled at 10 K/ps", "note": "6 cells have it, and the standard error is about 0.04. In 4 of those cells it rests on a trap that is shallow in r²SCAN, and half or more of such forms ionised in a larger cell.", "r²SCAN": 1.08, "HSE06": 0.94, "DD-PBE0": 0.63, "HISS": 0.64, "HSE06, relaxed": 0.9}, {"member": "In:Ga:Zn = 3:1:2, cooled at 10 K/ps", "note": "7 cells have it, and the standard error is about 0.05. In 4 of those cells it rests on a trap that is shallow in r²SCAN, and half or more of such forms ionised in a larger cell.", "r²SCAN": 1.01, "HSE06": 0.84, "DD-PBE0": 0.51, "HISS": 0.56, "HSE06, relaxed": 0.79}, {"member": "In:Ga:Zn = 4:2:3, cooled at 10 K/ps", "note": "6 cells have it, and the standard error is about 0.10. In 3 of those cells it rests on a trap that is shallow in r²SCAN, and half or more of such forms ionised in a larger cell.", "r²SCAN": 0.96, "HSE06": 0.77, "DD-PBE0": 0.42, "HISS": 0.48, "HSE06, relaxed": 0.72}, {"member": "In:Ga:Zn = 1:1:1, cooled at 10 K/ps", "note": "8 cells have it, and the standard error is about 0.06. In 4 of those cells it rests on a trap that is shallow in r²SCAN, and half or more of such forms ionised in a larger cell.", "r²SCAN": 0.76, "HSE06": 0.56, "DD-PBE0": 0.17, "HISS": 0.27, "HSE06, relaxed": 0.53}, {"member": "In:Ga:Zn = 1:3:2, cooled at 10 K/ps", "note": "8 cells have it, and the standard error is about 0.07.", "r²SCAN": 0.58, "HSE06": 0.34, "DD-PBE0": -0.13, "HISS": 0.02, "HSE06, relaxed": 0.3}, {"member": "In:Ga:Zn = 0:2:1, cooled at 10 K/ps", "note": "8 cells have it, and the standard error is about 0.06.", "r²SCAN": 0.29, "HSE06": 0.06, "DD-PBE0": -0.46, "HISS": -0.23, "HSE06, relaxed": 0.04}], "agreement": {"margin": 0.14, "all methods": {"on_each_member's_sign": {"agree": 5, "disagree": 1, "too_close_to_tell": 1}, "on_each_pair's_order": {"agree": 15, "disagree": 0, "too_close_to_tell": 6}}, "HSE06 against r²SCAN": {"on_each_member's_sign": {"agree": 6, "disagree": 0, "too_close_to_tell": 1}, "on_each_pair's_order": {"agree": 15, "disagree": 0, "too_close_to_tell": 6}, "mean_difference": -0.193, "mean_absolute_difference_as_percent_of_the_mean_size": 23.6, "mean_absolute_difference_in_changes_between_members_as_percent_of_their_mean_size": 12.4}, "DD-PBE0 against r²SCAN": {"on_each_member's_sign": {"agree": 5, "disagree": 1, "too_close_to_tell": 1}, "on_each_pair's_order": {"agree": 15, "disagree": 0, "too_close_to_tell": 6}, "mean_difference": -0.571, "mean_absolute_difference_as_percent_of_the_mean_size": 69.9, "mean_absolute_difference_in_changes_between_members_as_percent_of_their_mean_size": 42.1}, "HISS against r²SCAN": {"on_each_member's_sign": {"agree": 5, "disagree": 1, "too_close_to_tell": 1}, "on_each_pair's_order": {"agree": 15, "disagree": 0, "too_close_to_tell": 6}, "mean_difference": -0.489, "mean_absolute_difference_as_percent_of_the_mean_size": 59.8, "mean_absolute_difference_in_changes_between_members_as_percent_of_their_mean_size": 14.4}, "HSE06, relaxed against r²SCAN": {"on_each_member's_sign": {"agree": 6, "disagree": 0, "too_close_to_tell": 1}, "on_each_pair's_order": {"agree": 15, "disagree": 0, "too_close_to_tell": 6}, "mean_difference": -0.231, "mean_absolute_difference_as_percent_of_the_mean_size": 28.3, "mean_absolute_difference_in_changes_between_members_as_percent_of_their_mean_size": 10.7}}}, {"quantity": "the mean over cells of a cell's lowest formation energy at charge +1, with the Fermi level at the conduction edge, in eV", "methods_and_checks": ["Plane-wave PAW DFT, in periodic amorphous cells of about 72 metal atoms that a learned potential quenched and r²SCAN relaxed. r²SCAN found the structures, and the hybrids are single points there. DD-PBE0 has 1/ε∞ of exact exchange, and HISS is a double range-separated hybrid. \"HSE06, relaxed\" is no single point, but has each structure converged again in HSE06. The hybrids ran only at each cell's weightiest sites and saddles, of which there are mostly 10 to 25. The film wasn't annealed about the proton. At −1, H may be H⁻ on metal, or a hydroxyl beside two electrons that metals trap, which in In–Ga–Zn oxides is usually the lower. The methods share their cells, so they can agree on a difference that is only the cells' scatter, and the margin is only about one standard error of a difference. A formation energy has the Fermi level at the same method's conduction edge, with the atoms at rest, counts O from ½O₂ and H from ½H₂, and has Kumagai and Oba's correction for a charge's images, as the mean over the cell's converged structures at that charge. The level is the Fermi level at which the lowest forms that were found at the two charges tie, wherever they lie in the cell. It's counted from that edge, so one in the gap is negative. We found no measured thermodynamic level or formation energy of this defect in an amorphous film, so those and their trends with composition are unchecked. r²SCAN and HSE06 make H a shallow donor in crystalline ZnO, In₂O₃ and β-Ga₂O₃, as H or muonium is observed to be, while DD-PBE0 and HISS put its (+1/−1) level 0.3 eV under β-Ga₂O₃'s conduction edge. In dense amorphous InGaZnO₄ each method makes the lowest H⁺ stabler than the lowest H⁻ up to the conduction edge, in all eight cells, and in HSE06 no neutral atom was stable at any of 58 sites, as measured carriers and muons imply. A hydroxyl beside two trapped electrons, which was searched after that check, is stabler than the cell's lowest H⁺ at the edge in one of them in DD-PBE0 and HISS, and in none in r²SCAN or HSE06. With no bar set, H⁻'s filled level there (at the 50 or so sites where it stood out from the valence band) was on average 27% shallower in HSE06 than a measured state that grows with H but may be OH's, and 3 to 6% deeper in HISS and DD-PBE0. Five of hydrogen's harmonic wavenumbers in crystalline ZnO and In₂O₃ were 5.3% from measured ones in r²SCAN (root mean square, with the stretches' anharmonicity taken out), which just misses our bar of 5%. HSE06's gap of amorphous InGaZnO₄ is 21% under measured ones, and DD-PBE0's and HISS's are 8 to 9% over."], "members": [{"member": "In:Ga:Zn = 2:0:1, cooled at 30 K/ps", "note": "7 cells have it, and the standard error is about 0.07.", "r²SCAN": -1.71, "HSE06": -1.59, "DD-PBE0": -1.3, "HISS": -1.32, "HSE06, relaxed": -1.53}, {"member": "In:Ga:Zn = 5:1:3, cooled at 10 K/ps", "note": "6 cells have it, and the standard error is about 0.06.", "r²SCAN": -1.61, "HSE06": -1.49, "DD-PBE0": -1.17, "HISS": -1.19, "HSE06, relaxed": -1.45}, {"member": "In:Ga:Zn = 3:1:2, cooled at 10 K/ps", "note": "7 cells have it, and the standard error is about 0.05.", "r²SCAN": -1.47, "HSE06": -1.3, "DD-PBE0": -0.96, "HISS": -0.99, "HSE06, relaxed": -1.25}, {"member": "In:Ga:Zn = 4:2:3, cooled at 10 K/ps", "note": "6 cells have it, and the standard error is about 0.05.", "r²SCAN": -1.49, "HSE06": -1.33, "DD-PBE0": -0.98, "HISS": -1.02, "HSE06, relaxed": -1.29}, {"member": "In:Ga:Zn = 1:1:1, cooled at 10 K/ps", "note": "8 cells have it, and the standard error is about 0.05.", "r²SCAN": -1.23, "HSE06": -1.07, "DD-PBE0": -0.68, "HISS": -0.78, "HSE06, relaxed": -1.03}, {"member": "In:Ga:Zn = 1:3:2, cooled at 10 K/ps", "note": "8 cells have it, and the standard error is about 0.06.", "r²SCAN": -0.96, "HSE06": -0.72, "DD-PBE0": -0.26, "HISS": -0.37, "HSE06, relaxed": -0.69}, {"member": "In:Ga:Zn = 0:2:1, cooled at 10 K/ps", "note": "8 cells have it, and the standard error is about 0.07.", "r²SCAN": -0.6, "HSE06": -0.36, "DD-PBE0": 0.15, "HISS": -0.11, "HSE06, relaxed": -0.34}], "agreement": {"margin": 0.1, "all methods": {"on_each_member's_sign": {"agree": 6, "disagree": 1}, "on_each_pair's_order": {"agree": 19, "disagree": 0, "too_close_to_tell": 2}}, "HSE06 against r²SCAN": {"on_each_member's_sign": {"agree": 7, "disagree": 0}, "on_each_pair's_order": {"agree": 19, "disagree": 0, "too_close_to_tell": 2}, "mean_difference": 0.173, "mean_absolute_difference_as_percent_of_the_mean_size": 13.3, "mean_absolute_difference_in_changes_between_members_as_percent_of_their_mean_size": 12.5}, "DD-PBE0 against r²SCAN": {"on_each_member's_sign": {"agree": 6, "disagree": 1}, "on_each_pair's_order": {"agree": 19, "disagree": 0, "too_close_to_tell": 2}, "mean_difference": 0.553, "mean_absolute_difference_as_percent_of_the_mean_size": 42.7, "mean_absolute_difference_in_changes_between_members_as_percent_of_their_mean_size": 32.3}, "HISS against r²SCAN": {"on_each_member's_sign": {"agree": 7, "disagree": 0}, "on_each_pair's_order": {"agree": 19, "disagree": 0, "too_close_to_tell": 2}, "mean_difference": 0.47, "mean_absolute_difference_as_percent_of_the_mean_size": 36.3, "mean_absolute_difference_in_changes_between_members_as_percent_of_their_mean_size": 15.7}, "HSE06, relaxed against r²SCAN": {"on_each_member's_sign": {"agree": 7, "disagree": 0}, "on_each_pair's_order": {"agree": 19, "disagree": 0, "too_close_to_tell": 2}, "mean_difference": 0.213, "mean_absolute_difference_as_percent_of_the_mean_size": 16.4, "mean_absolute_difference_in_changes_between_members_as_percent_of_their_mean_size": 10.4}}}, {"quantity": "the mean over cells of a cell's lowest formation energy at charge −1 as H⁻, with the Fermi level at the conduction edge, in eV", "methods_and_checks": ["Plane-wave PAW DFT, in periodic amorphous cells of about 72 metal atoms that a learned potential quenched and r²SCAN relaxed. r²SCAN found the structures, and the hybrids are single points there. DD-PBE0 has 1/ε∞ of exact exchange, and HISS is a double range-separated hybrid. \"HSE06, relaxed\" is no single point, but has each structure converged again in HSE06. The hybrids ran only at each cell's weightiest sites and saddles, of which there are mostly 10 to 25. The film wasn't annealed about the proton. At −1, H may be H⁻ on metal, or a hydroxyl beside two electrons that metals trap, which in In–Ga–Zn oxides is usually the lower. The methods share their cells, so they can agree on a difference that is only the cells' scatter, and the margin is only about one standard error of a difference. A formation energy has the Fermi level at the same method's conduction edge, with the atoms at rest, counts O from ½O₂ and H from ½H₂, and has Kumagai and Oba's correction for a charge's images, as the mean over the cell's converged structures at that charge. The level is the Fermi level at which the lowest forms that were found at the two charges tie, wherever they lie in the cell. It's counted from that edge, so one in the gap is negative. We found no measured thermodynamic level or formation energy of this defect in an amorphous film, so those and their trends with composition are unchecked. r²SCAN and HSE06 make H a shallow donor in crystalline ZnO, In₂O₃ and β-Ga₂O₃, as H or muonium is observed to be, while DD-PBE0 and HISS put its (+1/−1) level 0.3 eV under β-Ga₂O₃'s conduction edge. In dense amorphous InGaZnO₄ each method makes the lowest H⁺ stabler than the lowest H⁻ up to the conduction edge, in all eight cells, and in HSE06 no neutral atom was stable at any of 58 sites, as measured carriers and muons imply. A hydroxyl beside two trapped electrons, which was searched after that check, is stabler than the cell's lowest H⁺ at the edge in one of them in DD-PBE0 and HISS, and in none in r²SCAN or HSE06. With no bar set, H⁻'s filled level there (at the 50 or so sites where it stood out from the valence band) was on average 27% shallower in HSE06 than a measured state that grows with H but may be OH's, and 3 to 6% deeper in HISS and DD-PBE0. Five of hydrogen's harmonic wavenumbers in crystalline ZnO and In₂O₃ were 5.3% from measured ones in r²SCAN (root mean square, with the stretches' anharmonicity taken out), which just misses our bar of 5%. HSE06's gap of amorphous InGaZnO₄ is 21% under measured ones, and DD-PBE0's and HISS's are 8 to 9% over."], "members": [{"member": "In:Ga:Zn = 2:0:1, cooled at 30 K/ps", "note": "8 cells have it, and the standard error is about 0.07.", "r²SCAN": 0.98, "HSE06": 0.88, "DD-PBE0": 0.59, "HISS": 0.45, "HSE06, relaxed": 0.85}, {"member": "In:Ga:Zn = 5:1:3, cooled at 10 K/ps", "note": "6 cells have it, and the standard error is about 0.14.", "r²SCAN": 0.97, "HSE06": 0.87, "DD-PBE0": 0.54, "HISS": 0.47, "HSE06, relaxed": 0.83}, {"member": "In:Ga:Zn = 3:1:2, cooled at 10 K/ps", "note": "7 cells have it, and the standard error is about 0.07.", "r²SCAN": 0.94, "HSE06": 0.8, "DD-PBE0": 0.44, "HISS": 0.33, "HSE06, relaxed": 0.77}, {"member": "In:Ga:Zn = 4:2:3, cooled at 10 K/ps", "note": "6 cells have it, and the standard error is about 0.16.", "r²SCAN": 0.74, "HSE06": 0.59, "DD-PBE0": 0.21, "HISS": 0.18, "HSE06, relaxed": 0.56}, {"member": "In:Ga:Zn = 1:1:1, cooled at 10 K/ps", "note": "8 cells have it, and the standard error is about 0.06.", "r²SCAN": 0.78, "HSE06": 0.61, "DD-PBE0": 0.19, "HISS": 0.18, "HSE06, relaxed": 0.58}, {"member": "In:Ga:Zn = 1:3:2, cooled at 10 K/ps", "note": "8 cells have it, and the standard error is about 0.05.", "r²SCAN": 0.63, "HSE06": 0.45, "DD-PBE0": -0.04, "HISS": 0.05, "HSE06, relaxed": 0.42}, {"member": "In:Ga:Zn = 0:2:1, cooled at 10 K/ps", "note": "8 cells have it, and the standard error is about 0.11.", "r²SCAN": 0.21, "HSE06": 0.01, "DD-PBE0": -0.57, "HISS": -0.41, "HSE06, relaxed": -0.01}], "agreement": {"margin": 0.22, "all methods": {"on_each_member's_sign": {"agree": 3, "disagree": 0, "too_close_to_tell": 4}, "on_each_pair's_order": {"agree": 11, "disagree": 0, "too_close_to_tell": 10}}, "HSE06 against r²SCAN": {"on_each_member's_sign": {"agree": 6, "disagree": 0, "too_close_to_tell": 1}, "on_each_pair's_order": {"agree": 11, "disagree": 0, "too_close_to_tell": 10}, "mean_difference": -0.149, "mean_absolute_difference_as_percent_of_the_mean_size": 19.8, "mean_absolute_difference_in_changes_between_members_as_percent_of_their_mean_size": 15.4}, "DD-PBE0 against r²SCAN": {"on_each_member's_sign": {"agree": 3, "disagree": 0, "too_close_to_tell": 4}, "on_each_pair's_order": {"agree": 11, "disagree": 0, "too_close_to_tell": 10}, "mean_difference": -0.556, "mean_absolute_difference_as_percent_of_the_mean_size": 74.1, "mean_absolute_difference_in_changes_between_members_as_percent_of_their_mean_size": 54.5}, "HISS against r²SCAN": {"on_each_member's_sign": {"agree": 3, "disagree": 0, "too_close_to_tell": 4}, "on_each_pair's_order": {"agree": 11, "disagree": 0, "too_close_to_tell": 10}, "mean_difference": -0.571, "mean_absolute_difference_as_percent_of_the_mean_size": 76.2, "mean_absolute_difference_in_changes_between_members_as_percent_of_their_mean_size": 17.6}, "HSE06, relaxed against r²SCAN": {"on_each_member's_sign": {"agree": 6, "disagree": 0, "too_close_to_tell": 1}, "on_each_pair's_order": {"agree": 11, "disagree": 0, "too_close_to_tell": 10}, "mean_difference": -0.179, "mean_absolute_difference_as_percent_of_the_mean_size": 23.8, "mean_absolute_difference_in_changes_between_members_as_percent_of_their_mean_size": 13.8}}}, {"quantity": "the mean over cells of the long-range barrier at charge +1, in eV", "methods_and_checks": ["Plane-wave PAW DFT, in periodic amorphous cells of about 72 metal atoms that a learned potential quenched and r²SCAN relaxed. r²SCAN found the structures, and the hybrids are single points there. DD-PBE0 has 1/ε∞ of exact exchange, and HISS is a double range-separated hybrid. \"HSE06, relaxed\" is no single point, but has each structure converged again in HSE06. The hybrids ran only at each cell's weightiest sites and saddles, of which there are mostly 10 to 25. The film wasn't annealed about the proton. At −1, H may be H⁻ on metal, or a hydroxyl beside two electrons that metals trap, which in In–Ga–Zn oxides is usually the lower. The methods share their cells, so they can agree on a difference that is only the cells' scatter, and the margin is only about one standard error of a difference. D is the diffusivity of one defect of charge +1 on a cell's network of hops, and the barrier is that of the lowest way across it. D at the edge is for the Fermi level at the conduction edge, if the proton freely becomes the cell's lowest hydride or, where that was searched, its lowest hydroxyl beside two trapped electrons, which are assumed not to move. It counts H's own three modes in each. A hydride can in fact hop, which may raise it by several decades where the (+1/−1) level is in the gap, while a lower form at −1 would lower it. For H⁺ in crystalline In₂O₃, HSE06's diffusivity at 450 °C was 6 times the measured one, within our bar of 30 times, but its activation energy was 44% (0.21 eV) too high, which misses our bar of 25%. In amorphous InGaZnO₄, HSE06's diffusivity (a geometric mean of eight cells) was off from four measured ones by a factor of 12 (from the logarithms' root mean square), within the bar of 30, being about 12 times too low at 100 °C and 19 times too high at 400. Its activation energy was 54% (0.44 eV) over the slope through those four, which misses the bar of 25%, and the other methods' were 46 to 68% over. The search was widened after the first comparison, in which HSE06 had a factor of 14 and 61%. The four are from one study, by way of a later paper's figure, of films rich in H whose ratio we took to be 1:1:1, and don't lie on one line: deuterium's slope up to 200 °C is 0.89 eV, and H's from 300 °C is 1.29. In crystalline ZnO, where we set no bar as measured slopes disagree, HSE06's diffusivity at 300 °C was about 85 times two measured ones, which traps may lower. Models of films' anneals and transistors' drift that were built on like calculations have missed their tests against measurements."], "members": [{"member": "In:Ga:Zn = 2:0:1, cooled at 30 K/ps", "note": "7 cells have it, and the standard error is about 0.07.", "r²SCAN": 1.32, "HSE06": 1.33, "DD-PBE0": 1.33, "HISS": 1.42, "HSE06, relaxed": 1.32}, {"member": "In:Ga:Zn = 5:1:3, cooled at 10 K/ps", "note": "6 cells have it, and the standard error is about 0.08.", "r²SCAN": 1.37, "HSE06": 1.41, "DD-PBE0": 1.42, "HISS": 1.51, "HSE06, relaxed": 1.41}, {"member": "In:Ga:Zn = 3:1:2, cooled at 10 K/ps", "note": "7 cells have it, and the standard error is about 0.06.", "r²SCAN": 1.24, "HSE06": 1.27, "DD-PBE0": 1.27, "HISS": 1.35, "HSE06, relaxed": 1.27}, {"member": "In:Ga:Zn = 4:2:3, cooled at 10 K/ps", "note": "6 cells have it, and the standard error is about 0.08.", "r²SCAN": 1.44, "HSE06": 1.5, "DD-PBE0": 1.51, "HISS": 1.58, "HSE06, relaxed": 1.49}, {"member": "In:Ga:Zn = 1:1:1, cooled at 10 K/ps", "note": "8 cells have it, and the standard error is about 0.07.", "r²SCAN": 1.28, "HSE06": 1.35, "DD-PBE0": 1.37, "HISS": 1.45, "HSE06, relaxed": 1.35}, {"member": "In:Ga:Zn = 1:3:2, cooled at 10 K/ps", "note": "8 cells have it, and the standard error is about 0.05.", "r²SCAN": 1.34, "HSE06": 1.36, "DD-PBE0": 1.38, "HISS": 1.46, "HSE06, relaxed": 1.36}, {"member": "In:Ga:Zn = 0:2:1, cooled at 10 K/ps", "note": "8 cells have it, and the standard error is about 0.06.", "r²SCAN": 1.25, "HSE06": 1.3, "DD-PBE0": 1.37, "HISS": 1.49, "HSE06, relaxed": 1.3}], "agreement": {"margin": 0.11, "all methods": {"on_each_member's_sign": {"agree": 7, "disagree": 0}, "on_each_pair's_order": {"agree": 4, "disagree": 0, "too_close_to_tell": 17}}, "HSE06 against r²SCAN": {"on_each_member's_sign": {"agree": 7, "disagree": 0}, "on_each_pair's_order": {"agree": 5, "disagree": 0, "too_close_to_tell": 16}, "mean_difference": 0.04, "mean_absolute_difference_as_percent_of_the_mean_size": 3.0, "mean_absolute_difference_in_changes_between_members_as_percent_of_their_mean_size": null}, "DD-PBE0 against r²SCAN": {"on_each_member's_sign": {"agree": 7, "disagree": 0}, "on_each_pair's_order": {"agree": 5, "disagree": 0, "too_close_to_tell": 16}, "mean_difference": 0.0586, "mean_absolute_difference_as_percent_of_the_mean_size": 4.4, "mean_absolute_difference_in_changes_between_members_as_percent_of_their_mean_size": null}, "HISS against r²SCAN": {"on_each_member's_sign": {"agree": 7, "disagree": 0}, "on_each_pair's_order": {"agree": 4, "disagree": 0, "too_close_to_tell": 17}, "mean_difference": 0.146, "mean_absolute_difference_as_percent_of_the_mean_size": 11.0, "mean_absolute_difference_in_changes_between_members_as_percent_of_their_mean_size": null}, "HSE06, relaxed against r²SCAN": {"on_each_member's_sign": {"agree": 7, "disagree": 0}, "on_each_pair's_order": {"agree": 5, "disagree": 0, "too_close_to_tell": 16}, "mean_difference": 0.0371, "mean_absolute_difference_as_percent_of_the_mean_size": 2.8, "mean_absolute_difference_in_changes_between_members_as_percent_of_their_mean_size": null}}}, {"quantity": "the mean over cells of the formation energy at charge +1 at the top of the lowest way of hops across a cell, with the Fermi level at the conduction edge, in eV", "methods_and_checks": ["Plane-wave PAW DFT, in periodic amorphous cells of about 72 metal atoms that a learned potential quenched and r²SCAN relaxed. r²SCAN found the structures, and the hybrids are single points there. DD-PBE0 has 1/ε∞ of exact exchange, and HISS is a double range-separated hybrid. \"HSE06, relaxed\" is no single point, but has each structure converged again in HSE06. The hybrids ran only at each cell's weightiest sites and saddles, of which there are mostly 10 to 25. The film wasn't annealed about the proton. At −1, H may be H⁻ on metal, or a hydroxyl beside two electrons that metals trap, which in In–Ga–Zn oxides is usually the lower. The methods share their cells, so they can agree on a difference that is only the cells' scatter, and the margin is only about one standard error of a difference. A formation energy has the Fermi level at the same method's conduction edge, with the atoms at rest, counts O from ½O₂ and H from ½H₂, and has Kumagai and Oba's correction for a charge's images, as the mean over the cell's converged structures at that charge. The level is the Fermi level at which the lowest forms that were found at the two charges tie, wherever they lie in the cell. It's counted from that edge, so one in the gap is negative. For H⁺ in crystalline In₂O₃, HSE06's diffusivity at 450 °C was 6 times the measured one, within our bar of 30 times, but its activation energy was 44% (0.21 eV) too high, which misses our bar of 25%. In amorphous InGaZnO₄, HSE06's diffusivity (a geometric mean of eight cells) was off from four measured ones by a factor of 12 (from the logarithms' root mean square), within the bar of 30, being about 12 times too low at 100 °C and 19 times too high at 400. Its activation energy was 54% (0.44 eV) over the slope through those four, which misses the bar of 25%, and the other methods' were 46 to 68% over. The search was widened after the first comparison, in which HSE06 had a factor of 14 and 61%. The four are from one study, by way of a later paper's figure, of films rich in H whose ratio we took to be 1:1:1, and don't lie on one line: deuterium's slope up to 200 °C is 0.89 eV, and H's from 300 °C is 1.29. In crystalline ZnO, where we set no bar as measured slopes disagree, HSE06's diffusivity at 300 °C was about 85 times two measured ones, which traps may lower. Models of films' anneals and transistors' drift that were built on like calculations have missed their tests against measurements."], "members": [{"member": "In:Ga:Zn = 2:0:1, cooled at 30 K/ps", "note": "7 cells have it, and the standard error is about 0.04.", "r²SCAN": -0.39, "HSE06": -0.26, "DD-PBE0": 0.03, "HISS": 0.1, "HSE06, relaxed": -0.21}, {"member": "In:Ga:Zn = 5:1:3, cooled at 10 K/ps", "note": "6 cells have it, and the standard error is about 0.03.", "r²SCAN": -0.24, "HSE06": -0.07, "DD-PBE0": 0.25, "HISS": 0.32, "HSE06, relaxed": -0.04}, {"member": "In:Ga:Zn = 3:1:2, cooled at 10 K/ps", "note": "7 cells have it, and the standard error is about 0.05.", "r²SCAN": -0.23, "HSE06": -0.03, "DD-PBE0": 0.31, "HISS": 0.36, "HSE06, relaxed": 0.01}, {"member": "In:Ga:Zn = 4:2:3, cooled at 10 K/ps", "note": "6 cells have it, and the standard error is about 0.04.", "r²SCAN": -0.04, "HSE06": 0.17, "DD-PBE0": 0.54, "HISS": 0.56, "HSE06, relaxed": 0.2}, {"member": "In:Ga:Zn = 1:1:1, cooled at 10 K/ps", "note": "8 cells have it, and the standard error is about 0.03.", "r²SCAN": 0.05, "HSE06": 0.28, "DD-PBE0": 0.69, "HISS": 0.67, "HSE06, relaxed": 0.31}, {"member": "In:Ga:Zn = 1:3:2, cooled at 10 K/ps", "note": "8 cells have it, and the standard error is about 0.02.", "r²SCAN": 0.38, "HSE06": 0.64, "DD-PBE0": 1.13, "HISS": 1.09, "HSE06, relaxed": 0.67}, {"member": "In:Ga:Zn = 0:2:1, cooled at 10 K/ps", "note": "8 cells have it, and the standard error is about 0.07.", "r²SCAN": 0.66, "HSE06": 0.94, "DD-PBE0": 1.52, "HISS": 1.38, "HSE06, relaxed": 0.97}], "agreement": {"margin": 0.09, "all methods": {"on_each_member's_sign": {"agree": 2, "disagree": 3, "too_close_to_tell": 2}, "on_each_pair's_order": {"agree": 19, "disagree": 0, "too_close_to_tell": 2}}, "HSE06 against r²SCAN": {"on_each_member's_sign": {"agree": 3, "disagree": 0, "too_close_to_tell": 4}, "on_each_pair's_order": {"agree": 19, "disagree": 0, "too_close_to_tell": 2}, "mean_difference": 0.211, "mean_absolute_difference_as_percent_of_the_mean_size": 74.4, "mean_absolute_difference_in_changes_between_members_as_percent_of_their_mean_size": 14.1}, "DD-PBE0 against r²SCAN": {"on_each_member's_sign": {"agree": 2, "disagree": 2, "too_close_to_tell": 3}, "on_each_pair's_order": {"agree": 19, "disagree": 0, "too_close_to_tell": 2}, "mean_difference": 0.611, "mean_absolute_difference_as_percent_of_the_mean_size": 215.1, "mean_absolute_difference_in_changes_between_members_as_percent_of_their_mean_size": 41.5}, "HISS against r²SCAN": {"on_each_member's_sign": {"agree": 2, "disagree": 3, "too_close_to_tell": 2}, "on_each_pair's_order": {"agree": 19, "disagree": 0, "too_close_to_tell": 2}, "mean_difference": 0.613, "mean_absolute_difference_as_percent_of_the_mean_size": 215.6, "mean_absolute_difference_in_changes_between_members_as_percent_of_their_mean_size": 21.8}, "HSE06, relaxed against r²SCAN": {"on_each_member's_sign": {"agree": 3, "disagree": 0, "too_close_to_tell": 4}, "on_each_pair's_order": {"agree": 19, "disagree": 0, "too_close_to_tell": 2}, "mean_difference": 0.246, "mean_absolute_difference_as_percent_of_the_mean_size": 86.4, "mean_absolute_difference_in_changes_between_members_as_percent_of_their_mean_size": 12.6}}}, {"quantity": "the mean over cells of log10 of D, in cm²/s, at 300 °C", "methods_and_checks": ["Plane-wave PAW DFT, in periodic amorphous cells of about 72 metal atoms that a learned potential quenched and r²SCAN relaxed. r²SCAN found the structures, and the hybrids are single points there. DD-PBE0 has 1/ε∞ of exact exchange, and HISS is a double range-separated hybrid. \"HSE06, relaxed\" is no single point, but has each structure converged again in HSE06. The hybrids ran only at each cell's weightiest sites and saddles, of which there are mostly 10 to 25. The film wasn't annealed about the proton. At −1, H may be H⁻ on metal, or a hydroxyl beside two electrons that metals trap, which in In–Ga–Zn oxides is usually the lower. The methods share their cells, so they can agree on a difference that is only the cells' scatter, and the margin is only about one standard error of a difference. D is the diffusivity of one defect of charge +1 on a cell's network of hops, and the barrier is that of the lowest way across it. D at the edge is for the Fermi level at the conduction edge, if the proton freely becomes the cell's lowest hydride or, where that was searched, its lowest hydroxyl beside two trapped electrons, which are assumed not to move. It counts H's own three modes in each. A hydride can in fact hop, which may raise it by several decades where the (+1/−1) level is in the gap, while a lower form at −1 would lower it. For H⁺ in crystalline In₂O₃, HSE06's diffusivity at 450 °C was 6 times the measured one, within our bar of 30 times, but its activation energy was 44% (0.21 eV) too high, which misses our bar of 25%. In amorphous InGaZnO₄, HSE06's diffusivity (a geometric mean of eight cells) was off from four measured ones by a factor of 12 (from the logarithms' root mean square), within the bar of 30, being about 12 times too low at 100 °C and 19 times too high at 400. Its activation energy was 54% (0.44 eV) over the slope through those four, which misses the bar of 25%, and the other methods' were 46 to 68% over. The search was widened after the first comparison, in which HSE06 had a factor of 14 and 61%. The four are from one study, by way of a later paper's figure, of films rich in H whose ratio we took to be 1:1:1, and don't lie on one line: deuterium's slope up to 200 °C is 0.89 eV, and H's from 300 °C is 1.29. In crystalline ZnO, where we set no bar as measured slopes disagree, HSE06's diffusivity at 300 °C was about 85 times two measured ones, which traps may lower. Models of films' anneals and transistors' drift that were built on like calculations have missed their tests against measurements."], "members": [{"member": "In:Ga:Zn = 2:0:1, cooled at 30 K/ps", "note": "7 cells have it, and the standard error is about 0.7.", "r²SCAN": -12.2, "HSE06": -12.3, "DD-PBE0": -12.3, "HISS": -13.0, "HSE06, relaxed": -12.3}, {"member": "In:Ga:Zn = 5:1:3, cooled at 10 K/ps", "note": "6 cells have it, and the standard error is about 0.5.", "r²SCAN": -12.7, "HSE06": -12.9, "DD-PBE0": -12.9, "HISS": -13.4, "HSE06, relaxed": -12.8}, {"member": "In:Ga:Zn = 3:1:2, cooled at 10 K/ps", "note": "7 cells have it, and the standard error is about 0.4.", "r²SCAN": -12.0, "HSE06": -12.0, "DD-PBE0": -12.0, "HISS": -12.3, "HSE06, relaxed": -11.9}, {"member": "In:Ga:Zn = 4:2:3, cooled at 10 K/ps", "note": "6 cells have it, and the standard error is about 0.5.", "r²SCAN": -12.9, "HSE06": -13.3, "DD-PBE0": -13.4, "HISS": -14.0, "HSE06, relaxed": -13.2}, {"member": "In:Ga:Zn = 1:1:1, cooled at 10 K/ps", "note": "8 cells have it, and the standard error is about 0.5.", "r²SCAN": -12.0, "HSE06": -12.5, "DD-PBE0": -12.6, "HISS": -13.4, "HSE06, relaxed": -12.4}, {"member": "In:Ga:Zn = 1:3:2, cooled at 10 K/ps", "note": "8 cells have it, and the standard error is about 0.6.", "r²SCAN": -12.6, "HSE06": -12.8, "DD-PBE0": -12.9, "HISS": -13.3, "HSE06, relaxed": -12.8}, {"member": "In:Ga:Zn = 0:2:1, cooled at 10 K/ps", "note": "8 cells have it, and the standard error is about 0.3.", "r²SCAN": -11.8, "HSE06": -12.0, "DD-PBE0": -12.2, "HISS": -13.1, "HSE06, relaxed": -12.0}], "agreement": {"margin": 1.02, "all methods": {"on_each_member's_sign": {"agree": 7, "disagree": 0}, "on_each_pair's_order": {"agree": 0, "disagree": 0, "too_close_to_tell": 21}}, "HSE06 against r²SCAN": {"on_each_member's_sign": {"agree": 7, "disagree": 0}, "on_each_pair's_order": {"agree": 1, "disagree": 0, "too_close_to_tell": 20}, "mean_difference": -0.229, "mean_absolute_difference_as_percent_of_the_mean_size": 1.9, "mean_absolute_difference_in_changes_between_members_as_percent_of_their_mean_size": null}, "DD-PBE0 against r²SCAN": {"on_each_member's_sign": {"agree": 7, "disagree": 0}, "on_each_pair's_order": {"agree": 1, "disagree": 0, "too_close_to_tell": 20}, "mean_difference": -0.3, "mean_absolute_difference_as_percent_of_the_mean_size": 2.4, "mean_absolute_difference_in_changes_between_members_as_percent_of_their_mean_size": null}, "HISS against r²SCAN": {"on_each_member's_sign": {"agree": 7, "disagree": 0}, "on_each_pair's_order": {"agree": 0, "disagree": 0, "too_close_to_tell": 21}, "mean_difference": -0.9, "mean_absolute_difference_as_percent_of_the_mean_size": 7.3, "mean_absolute_difference_in_changes_between_members_as_percent_of_their_mean_size": null}, "HSE06, relaxed against r²SCAN": {"on_each_member's_sign": {"agree": 7, "disagree": 0}, "on_each_pair's_order": {"agree": 1, "disagree": 0, "too_close_to_tell": 20}, "mean_difference": -0.171, "mean_absolute_difference_as_percent_of_the_mean_size": 1.6, "mean_absolute_difference_in_changes_between_members_as_percent_of_their_mean_size": null}}}, {"quantity": "the mean over cells of log10 of D at the edge, in cm²/s, at 300 °C", "methods_and_checks": ["Plane-wave PAW DFT, in periodic amorphous cells of about 72 metal atoms that a learned potential quenched and r²SCAN relaxed. r²SCAN found the structures, and the hybrids are single points there. DD-PBE0 has 1/ε∞ of exact exchange, and HISS is a double range-separated hybrid. \"HSE06, relaxed\" is no single point, but has each structure converged again in HSE06. The hybrids ran only at each cell's weightiest sites and saddles, of which there are mostly 10 to 25. The film wasn't annealed about the proton. At −1, H may be H⁻ on metal, or a hydroxyl beside two electrons that metals trap, which in In–Ga–Zn oxides is usually the lower. The methods share their cells, so they can agree on a difference that is only the cells' scatter, and the margin is only about one standard error of a difference. D is the diffusivity of one defect of charge +1 on a cell's network of hops, and the barrier is that of the lowest way across it. D at the edge is for the Fermi level at the conduction edge, if the proton freely becomes the cell's lowest hydride or, where that was searched, its lowest hydroxyl beside two trapped electrons, which are assumed not to move. It counts H's own three modes in each. A hydride can in fact hop, which may raise it by several decades where the (+1/−1) level is in the gap, while a lower form at −1 would lower it. For H⁺ in crystalline In₂O₃, HSE06's diffusivity at 450 °C was 6 times the measured one, within our bar of 30 times, but its activation energy was 44% (0.21 eV) too high, which misses our bar of 25%. In amorphous InGaZnO₄, HSE06's diffusivity (a geometric mean of eight cells) was off from four measured ones by a factor of 12 (from the logarithms' root mean square), within the bar of 30, being about 12 times too low at 100 °C and 19 times too high at 400. Its activation energy was 54% (0.44 eV) over the slope through those four, which misses the bar of 25%, and the other methods' were 46 to 68% over. The search was widened after the first comparison, in which HSE06 had a factor of 14 and 61%. The four are from one study, by way of a later paper's figure, of films rich in H whose ratio we took to be 1:1:1, and don't lie on one line: deuterium's slope up to 200 °C is 0.89 eV, and H's from 300 °C is 1.29. In crystalline ZnO, where we set no bar as measured slopes disagree, HSE06's diffusivity at 300 °C was about 85 times two measured ones, which traps may lower. Models of films' anneals and transistors' drift that were built on like calculations have missed their tests against measurements."], "members": [{"member": "In:Ga:Zn = 2:0:1, cooled at 30 K/ps", "note": "7 cells have it, and the standard error is about 0.7.", "r²SCAN": -12.2, "HSE06": -12.3, "DD-PBE0": -12.3, "HISS": -13.0, "HSE06, relaxed": -12.3}, {"member": "In:Ga:Zn = 5:1:3, cooled at 10 K/ps", "note": "6 cells have it, and the standard error is about 0.5.", "r²SCAN": -12.7, "HSE06": -12.9, "DD-PBE0": -12.9, "HISS": -13.4, "HSE06, relaxed": -12.8}, {"member": "In:Ga:Zn = 3:1:2, cooled at 10 K/ps", "note": "7 cells have it, and the standard error is about 0.4.", "r²SCAN": -12.0, "HSE06": -12.0, "DD-PBE0": -12.0, "HISS": -12.3, "HSE06, relaxed": -11.9}, {"member": "In:Ga:Zn = 4:2:3, cooled at 10 K/ps", "note": "6 cells have it, and the standard error is about 0.5.", "r²SCAN": -12.9, "HSE06": -13.3, "DD-PBE0": -13.4, "HISS": -14.0, "HSE06, relaxed": -13.2}, {"member": "In:Ga:Zn = 1:1:1, cooled at 10 K/ps", "note": "8 cells have it, and the standard error is about 0.5.", "r²SCAN": -12.0, "HSE06": -12.5, "DD-PBE0": -13.0, "HISS": -13.7, "HSE06, relaxed": -12.4}, {"member": "In:Ga:Zn = 1:3:2, cooled at 10 K/ps", "note": "8 cells have it, and the standard error is about 0.6.", "r²SCAN": -12.6, "HSE06": -12.8, "DD-PBE0": -15.4, "HISS": -14.3, "HSE06, relaxed": -12.8}, {"member": "In:Ga:Zn = 0:2:1, cooled at 10 K/ps", "note": "8 cells have it, and the standard error is about 0.7.", "r²SCAN": -11.9, "HSE06": -12.7, "DD-PBE0": -20.5, "HISS": -17.6, "HSE06, relaxed": -12.8}], "agreement": {"margin": 1.02, "all methods": {"on_each_member's_sign": {"agree": 7, "disagree": 0}, "on_each_pair's_order": {"agree": 0, "disagree": 0, "too_close_to_tell": 21}}, "HSE06 against r²SCAN": {"on_each_member's_sign": {"agree": 7, "disagree": 0}, "on_each_pair's_order": {"agree": 0, "disagree": 0, "too_close_to_tell": 21}, "mean_difference": -0.314, "mean_absolute_difference_as_percent_of_the_mean_size": 2.5, "mean_absolute_difference_in_changes_between_members_as_percent_of_their_mean_size": null}, "DD-PBE0 against r²SCAN": {"on_each_member's_sign": {"agree": 7, "disagree": 0}, "on_each_pair's_order": {"agree": 0, "disagree": 0, "too_close_to_tell": 21}, "mean_difference": -1.89, "mean_absolute_difference_as_percent_of_the_mean_size": 15.3, "mean_absolute_difference_in_changes_between_members_as_percent_of_their_mean_size": null}, "HISS against r²SCAN": {"on_each_member's_sign": {"agree": 7, "disagree": 0}, "on_each_pair's_order": {"agree": 0, "disagree": 0, "too_close_to_tell": 21}, "mean_difference": -1.71, "mean_absolute_difference_as_percent_of_the_mean_size": 13.9, "mean_absolute_difference_in_changes_between_members_as_percent_of_their_mean_size": null}, "HSE06, relaxed against r²SCAN": {"on_each_member's_sign": {"agree": 7, "disagree": 0}, "on_each_pair's_order": {"agree": 0, "disagree": 0, "too_close_to_tell": 21}, "mean_difference": -0.271, "mean_absolute_difference_as_percent_of_the_mean_size": 2.4, "mean_absolute_difference_in_changes_between_members_as_percent_of_their_mean_size": null}}}]}